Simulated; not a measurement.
{"series": "On the (111) face of a bixbyite oxide, a metal atom takes 3 tfac", "what_changes": "the compound", "about": "These values are gathered from the members' own records, and the series may have further members that aren't given here. A pair of members is compared in the methods that have both. The methods disagree on it if two put it in opposite orders, each by more than any stated margin, and it's otherwise too close to tell if one is within that margin. Signs are counted likewise. A percentage is null where the mean size is within the margin. Agreement between methods doesn't show that they're right.", "quantities": [{"quantity": "the energy to take up the last ligand from its acid, in eV", "methods_and_checks": ["A model of a step in thermal atomic layer etching. Materials and reagents are varied systematically, so this pair needn't be a known or workable etch. Each value is the energy of its equation's right side less the left, so a large positive one is a very unfavourable step. What isn't in square brackets is a gas. Each gas is the one written molecule, though some would condense or form dimers, as those of Al and Ga do strongly. Plane-wave PAW DFT, with no zero-point terms. Learned potentials proposed the structures, r²SCAN+rVV10 converged them, and any other method is a single point on those. RPBE has no dispersion term, so can put a state that dispersion binds, as it does a large adsorbed molecule, far too high. This sort missed our check against whether acetylacetone etches oxide powders continuously, a little or not at all, which tests only an order. Over 9 cases, the energy of an atom's whole removal from one flat face in r²SCAN+rVV10 put 7 of 20 like pairs (35%) in the measured order, where the mark was 75% and chance gives 50%. So these energies alone don't tell which oxides an acid etches. No other acid was tested. Split afterwards, 4 of 6 pairs of one valence were right, but only 3 of the other 14. The likely reason is that these energies lack the entropy of the gas that is used up, and so favour a metal that takes more ligands. With two or more ligands on the atom, one search alone can miss a far lower form. "], "members": [{"member": "In₂O₃", "note": "[In with 2 tfac, 2 H] + Htfac → [In with 3 tfac, 3 H]. With 3 tfac, the In atom has moved 2.0 Å from its site, and is already partly removed. tfac is trifluoroacetylacetonate. By a learned potential, the surface with 3 tfac on its In atom and 3 H on its O atoms is metastable by about 1.2 eV. Its own record lists a doubt.", "r²SCAN+rVV10": -1.39, "HSE06-D3(BJ)": -1.24, "rev-vdW-DF2": -1.09, "RPBE": 0.24, "ωB97M-V": -1.51}, {"member": "Y₂O₃", "note": "[Y with 2 tfac, 2 H] + Htfac → [Y with 3 tfac, 3 H]. With 2 tfac, 2 of the surface's own O have changed site. That state's energy includes this, on which the methods can differ much. With 3 tfac, 1 of the surface's own O has changed site. That state's energy includes this, on which the methods can differ much. tfac is trifluoroacetylacetonate. By a learned potential, the surface with 3 tfac on its Y atom and 3 H on its O atoms is metastable by about 1.4 eV.", "r²SCAN+rVV10": -2.26, "HSE06-D3(BJ)": -2.31, "rev-vdW-DF2": -1.88, "RPBE": -0.56, "ωB97M-V": -2.36}], "agreement": {"margin": 0.03, "all methods but RPBE": {"on_each_member's_sign": {"agree": 2, "disagree": 0}, "on_each_pair's_order": {"agree": 1, "disagree": 0}}, "all methods": {"on_each_member's_sign": {"agree": 1, "disagree": 1}, "on_each_pair's_order": {"agree": 1, "disagree": 0}}, "HSE06-D3(BJ) against r²SCAN+rVV10": {"on_each_member's_sign": {"agree": 2, "disagree": 0}, "on_each_pair's_order": {"agree": 1, "disagree": 0}, "mean_difference": 0.05, "mean_absolute_difference_as_percent_of_the_mean_size": 5.5, "mean_absolute_difference_in_changes_between_members_as_percent_of_their_mean_size": 23.0}, "rev-vdW-DF2 against r²SCAN+rVV10": {"on_each_member's_sign": {"agree": 2, "disagree": 0}, "on_each_pair's_order": {"agree": 1, "disagree": 0}, "mean_difference": 0.34, "mean_absolute_difference_as_percent_of_the_mean_size": 18.6, "mean_absolute_difference_in_changes_between_members_as_percent_of_their_mean_size": 9.2}, "ωB97M-V against r²SCAN+rVV10": {"on_each_member's_sign": {"agree": 2, "disagree": 0}, "on_each_pair's_order": {"agree": 1, "disagree": 0}, "mean_difference": -0.11, "mean_absolute_difference_as_percent_of_the_mean_size": 6.0, "mean_absolute_difference_in_changes_between_members_as_percent_of_their_mean_size": 2.3}, "RPBE against r²SCAN+rVV10": {"on_each_member's_sign": {"agree": 1, "disagree": 1}, "on_each_pair's_order": {"agree": 1, "disagree": 0}, "mean_difference": 1.66, "mean_absolute_difference_as_percent_of_the_mean_size": 91.2, "mean_absolute_difference_in_changes_between_members_as_percent_of_their_mean_size": 8.0}}}, {"quantity": "the energy for the atom to leave with its ligands, in eV", "methods_and_checks": ["A model of a step in thermal atomic layer etching. Materials and reagents are varied systematically, so this pair needn't be a known or workable etch. Each value is the energy of its equation's right side less the left, so a large positive one is a very unfavourable step. What isn't in square brackets is a gas. Each gas is the one written molecule, though some would condense or form dimers, as those of Al and Ga do strongly. Plane-wave PAW DFT, with no zero-point terms. Learned potentials proposed the structures, r²SCAN+rVV10 converged them, and any other method is a single point on those. RPBE has no dispersion term, so can put a state that dispersion binds, as it does a large adsorbed molecule, far too high. This sort missed our check against whether acetylacetone etches oxide powders continuously, a little or not at all, which tests only an order. Over 9 cases, the energy of an atom's whole removal from one flat face in r²SCAN+rVV10 put 7 of 20 like pairs (35%) in the measured order, where the mark was 75% and chance gives 50%. So these energies alone don't tell which oxides an acid etches. No other acid was tested. Split afterwards, 4 of 6 pairs of one valence were right, but only 3 of the other 14. The likely reason is that these energies lack the entropy of the gas that is used up, and so favour a metal that takes more ligands. With two or more ligands on the atom, one search alone can miss a far lower form. "], "members": [{"member": "In₂O₃", "note": "[In with 3 tfac, 3 H] → [vacancy, 3 H] + In(tfac)₃. With 3 tfac, the In atom has moved 2.0 Å from its site, and is already partly removed. By a learned potential, the surface with 3 tfac on its In atom and 3 H on its O atoms is metastable by about 1.2 eV. Its own record lists a doubt.", "r²SCAN+rVV10": 3.95, "HSE06-D3(BJ)": 3.68, "rev-vdW-DF2": 2.88, "RPBE": -0.78, "ωB97M-V": 4.17}, {"member": "Y₂O₃", "note": "[Y with 3 tfac, 3 H] → [vacancy, 3 H] + Y(tfac)₃. With 3 tfac, 1 of the surface's own O has changed site. That state's energy includes this, on which the methods can differ much. By a learned potential, the surface with 3 tfac on its Y atom and 3 H on its O atoms is metastable by about 1.4 eV.", "r²SCAN+rVV10": 6.47, "HSE06-D3(BJ)": 6.29, "rev-vdW-DF2": 5.45, "RPBE": 1.34, "ωB97M-V": 6.78}], "agreement": {"margin": 0.03, "all methods but RPBE": {"on_each_member's_sign": {"agree": 2, "disagree": 0}, "on_each_pair's_order": {"agree": 1, "disagree": 0}}, "all methods": {"on_each_member's_sign": {"agree": 1, "disagree": 1}, "on_each_pair's_order": {"agree": 1, "disagree": 0}}, "HSE06-D3(BJ) against r²SCAN+rVV10": {"on_each_member's_sign": {"agree": 2, "disagree": 0}, "on_each_pair's_order": {"agree": 1, "disagree": 0}, "mean_difference": -0.225, "mean_absolute_difference_as_percent_of_the_mean_size": 4.3, "mean_absolute_difference_in_changes_between_members_as_percent_of_their_mean_size": 3.6}, "rev-vdW-DF2 against r²SCAN+rVV10": {"on_each_member's_sign": {"agree": 2, "disagree": 0}, "on_each_pair's_order": {"agree": 1, "disagree": 0}, "mean_difference": -1.04, "mean_absolute_difference_as_percent_of_the_mean_size": 20.1, "mean_absolute_difference_in_changes_between_members_as_percent_of_their_mean_size": 2.0}, "ωB97M-V against r²SCAN+rVV10": {"on_each_member's_sign": {"agree": 2, "disagree": 0}, "on_each_pair's_order": {"agree": 1, "disagree": 0}, "mean_difference": 0.265, "mean_absolute_difference_as_percent_of_the_mean_size": 5.1, "mean_absolute_difference_in_changes_between_members_as_percent_of_their_mean_size": 3.6}, "RPBE against r²SCAN+rVV10": {"on_each_member's_sign": {"agree": 1, "disagree": 1}, "on_each_pair's_order": {"agree": 1, "disagree": 0}, "mean_difference": -4.93, "mean_absolute_difference_as_percent_of_the_mean_size": 94.6, "mean_absolute_difference_in_changes_between_members_as_percent_of_their_mean_size": 15.9}}}, {"quantity": "the energy of the whole removal from this site, in eV", "methods_and_checks": ["A model of a step in thermal atomic layer etching. Materials and reagents are varied systematically, so this pair needn't be a known or workable etch. Each value is the energy of its equation's right side less the left, so a large positive one is a very unfavourable step. What isn't in square brackets is a gas. Each gas is the one written molecule, though some would condense or form dimers, as those of Al and Ga do strongly. Plane-wave PAW DFT, with no zero-point terms. Learned potentials proposed the structures, r²SCAN+rVV10 converged them, and any other method is a single point on those. RPBE has no dispersion term, so can put a state that dispersion binds, as it does a large adsorbed molecule, far too high. This sort missed our check against whether acetylacetone etches oxide powders continuously, a little or not at all, which tests only an order. Over 9 cases, the energy of an atom's whole removal from one flat face in r²SCAN+rVV10 put 7 of 20 like pairs (35%) in the measured order, where the mark was 75% and chance gives 50%. So these energies alone don't tell which oxides an acid etches. No other acid was tested. Split afterwards, 4 of 6 pairs of one valence were right, but only 3 of the other 14. The likely reason is that these energies lack the entropy of the gas that is used up, and so favour a metal that takes more ligands. With two or more ligands on the atom, one search alone can miss a far lower form. "], "members": [{"member": "In₂O₃", "note": "[surface] + 3 Htfac → [vacancy, 3 H] + In(tfac)₃. Its own record lists a doubt.", "r²SCAN+rVV10": -1.27, "HSE06-D3(BJ)": -1.06, "rev-vdW-DF2": -0.88, "RPBE": -0.5, "ωB97M-V": -1.35}, {"member": "Y₂O₃", "note": "[surface] + 3 Htfac → [vacancy, 3 H] + Y(tfac)₃.", "r²SCAN+rVV10": -1.83, "HSE06-D3(BJ)": -1.72, "rev-vdW-DF2": -1.63, "RPBE": -1.69, "ωB97M-V": -1.97}], "agreement": {"margin": 0.03, "all methods but RPBE": {"on_each_member's_sign": {"agree": 2, "disagree": 0}, "on_each_pair's_order": {"agree": 1, "disagree": 0}}, "all methods": {"on_each_member's_sign": {"agree": 2, "disagree": 0}, "on_each_pair's_order": {"agree": 1, "disagree": 0}}, "HSE06-D3(BJ) against r²SCAN+rVV10": {"on_each_member's_sign": {"agree": 2, "disagree": 0}, "on_each_pair's_order": {"agree": 1, "disagree": 0}, "mean_difference": 0.16, "mean_absolute_difference_as_percent_of_the_mean_size": 10.3, "mean_absolute_difference_in_changes_between_members_as_percent_of_their_mean_size": 17.9}, "rev-vdW-DF2 against r²SCAN+rVV10": {"on_each_member's_sign": {"agree": 2, "disagree": 0}, "on_each_pair's_order": {"agree": 1, "disagree": 0}, "mean_difference": 0.295, "mean_absolute_difference_as_percent_of_the_mean_size": 19.0, "mean_absolute_difference_in_changes_between_members_as_percent_of_their_mean_size": 33.9}, "ωB97M-V against r²SCAN+rVV10": {"on_each_member's_sign": {"agree": 2, "disagree": 0}, "on_each_pair's_order": {"agree": 1, "disagree": 0}, "mean_difference": -0.11, "mean_absolute_difference_as_percent_of_the_mean_size": 7.1, "mean_absolute_difference_in_changes_between_members_as_percent_of_their_mean_size": 10.7}, "RPBE against r²SCAN+rVV10": {"on_each_member's_sign": {"agree": 2, "disagree": 0}, "on_each_pair's_order": {"agree": 1, "disagree": 0}, "mean_difference": 0.455, "mean_absolute_difference_as_percent_of_the_mean_size": 29.4, "mean_absolute_difference_in_changes_between_members_as_percent_of_their_mean_size": 112.5}}}, {"quantity": "the energy of the whole removal from the bulk crystal, in eV", "methods_and_checks": ["A model of a step in thermal atomic layer etching. Materials and reagents are varied systematically, so this pair needn't be a known or workable etch. Each value is the energy of its equation's right side less the left, so a large positive one is a very unfavourable step. What isn't in square brackets is a gas. Each gas is the one written molecule, though some would condense or form dimers, as those of Al and Ga do strongly. Plane-wave PAW DFT, with no zero-point terms. Learned potentials proposed the structures, r²SCAN+rVV10 converged them, and any other method is a single point on those. RPBE has no dispersion term, so can put a state that dispersion binds, as it does a large adsorbed molecule, far too high. This sort missed our check against whether acetylacetone etches oxide powders continuously, a little or not at all, which tests only an order. Over 9 cases, the energy of an atom's whole removal from one flat face in r²SCAN+rVV10 put 7 of 20 like pairs (35%) in the measured order, where the mark was 75% and chance gives 50%. So these energies alone don't tell which oxides an acid etches. No other acid was tested. Split afterwards, 4 of 6 pairs of one valence were right, but only 3 of the other 14. The likely reason is that these energies lack the entropy of the gas that is used up, and so favour a metal that takes more ligands. With two or more ligands on the atom, one search alone can miss a far lower form. "], "members": [{"member": "In₂O₃", "note": "[In's share of the crystal] + 3 Htfac → In(tfac)₃ + 1.5 H₂O. Its own record lists a doubt.", "r²SCAN+rVV10": -0.04, "HSE06-D3(BJ)": 0.09, "rev-vdW-DF2": 0.04, "RPBE": -0.18, "ωB97M-V": -0.17}, {"member": "Y₂O₃", "note": "[Y's share of the crystal] + 3 Htfac → Y(tfac)₃ + 1.5 H₂O.", "r²SCAN+rVV10": -0.42, "HSE06-D3(BJ)": -0.32, "rev-vdW-DF2": -0.38, "RPBE": -0.81, "ωB97M-V": -0.59}], "agreement": {"margin": 0.03, "all methods but RPBE": {"on_each_member's_sign": {"agree": 1, "disagree": 1}, "on_each_pair's_order": {"agree": 1, "disagree": 0}}, "all methods": {"on_each_member's_sign": {"agree": 1, "disagree": 1}, "on_each_pair's_order": {"agree": 1, "disagree": 0}}, "HSE06-D3(BJ) against r²SCAN+rVV10": {"on_each_member's_sign": {"agree": 1, "disagree": 1}, "on_each_pair's_order": {"agree": 1, "disagree": 0}, "mean_difference": 0.115, "mean_absolute_difference_as_percent_of_the_mean_size": 50.0, "mean_absolute_difference_in_changes_between_members_as_percent_of_their_mean_size": 7.9}, "rev-vdW-DF2 against r²SCAN+rVV10": {"on_each_member's_sign": {"agree": 1, "disagree": 1}, "on_each_pair's_order": {"agree": 1, "disagree": 0}, "mean_difference": 0.06, "mean_absolute_difference_as_percent_of_the_mean_size": 26.1, "mean_absolute_difference_in_changes_between_members_as_percent_of_their_mean_size": 10.5}, "ωB97M-V against r²SCAN+rVV10": {"on_each_member's_sign": {"agree": 2, "disagree": 0}, "on_each_pair's_order": {"agree": 1, "disagree": 0}, "mean_difference": -0.15, "mean_absolute_difference_as_percent_of_the_mean_size": 65.2, "mean_absolute_difference_in_changes_between_members_as_percent_of_their_mean_size": 10.5}, "RPBE against r²SCAN+rVV10": {"on_each_member's_sign": {"agree": 2, "disagree": 0}, "on_each_pair's_order": {"agree": 1, "disagree": 0}, "mean_difference": -0.265, "mean_absolute_difference_as_percent_of_the_mean_size": 115.2, "mean_absolute_difference_in_changes_between_members_as_percent_of_their_mean_size": 65.8}}}]}